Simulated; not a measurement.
{"material": "amorphous Sr₀.₆Si₀.₄O₁.₄ on Si", "family": "amorphous insulators on silicon, germanium and other cubic channels", "design": {"channel": "Si", "host": "Sr", "guest": "Si", "share": 0.4, "nitrogen": 0}, "what": "one cell of amorphous Sr₀.₆Si₀.₄O₁.₄", "formula": "Sr27O63Si18", "method": "Quenched from the melt with the learned potential PET-MAD, which also gave the vibrations, and relaxed with its cell in r²SCAN (our DFT code). The gap with vibrations is from one snapshot, so its difference from the gap at rest is noisy. A gap is at Γ. It passes over one filled level for every 20 anions, and up to as many empty ones that are spread over fewer than ten atoms. The optical permittivity is from r²SCAN in VASP.", "check_against_measurements": {"summary": "This method failed its check, against internal photoemission from one group on 12 channels and photoemission from seven groups on silicon. Between channels, a change in the insulator's conduction edge over the channel's valence edge was 0.68 eV off (root mean square), where 0.5 was allowed and predicting no change gives 0.70. A change of insulator was 0.69 eV off for electrons, against 0.64, and 0.87 for holes, against 0.92. Without silica, both were about twice as far off as predicting no change. Against internal photoemission, the conduction edges of insulators other than silica lay 0.5 eV too low on silicon, on average, and 0.5 eV too high on germanium. Barriers for holes were 0.7 eV too high on average, and Al₂O₃'s and HfO₂'s on silicon 0.9 to 2.3 eV too high. Nine of the alloy channels weren't compared, SiGe among them. The channel's gap, which the barrier for electrons subtracts, is unchecked, as are the density, the permittivity and the bonds.", "properties": {}}, "caveats": ["By our own rule, a cell is partly crystallised if its cations' strongest Bragg peak is over half a perfect crystal's. Glassy ones have 0.15 to 0.4 of it, and some lie between.", "The hybrid's gaps of these glasses can miss those of real films by about 2 eV either way. Silica's is 9.9 eV against a measured 8.9 (Afanas'ev and Stesmans, 2000)."], "quench_ps": 13.8, "partly_crystallised": false, "density_g_cm3": 3.577, "optical_permittivity_zz": 2.65, "gap_ev": {"r2scan": 3.651, "hse06": 4.625, "dielectric_dependent_pbe0": 6.457, "dielectric_dependent_pbe0_with_vibrations": 6.532}, "cations": {"Si": {"anions_around": 4.0, "median_bond_angstrom": 1.634}, "Sr": {"anions_around": 6.074, "median_bond_angstrom": 2.547}}, "largest_force_left_ev_angstrom": 0.04, "structure_from_learned_potential": {"lattice_angstrom": [[12.174, 0.0, 0.0], [0.0, 12.174, 0.0], [0.0, 0.0, 12.174]], "sites_fractional": [["Sr", 0.7592, 0.4179, 0.461], ["O", 0.655, 0.0747, 0.3463], ["O", 0.8869, 0.0929, 0.3598], ["Sr", 0.7747, 0.716, 0.8027], ["Si", 0.3021, 0.9689, 0.9189], ["Sr", 0.8201, 0.259, 0.9275], ["O", 0.9976, 0.0544, 0.1311], ["Sr", 0.2305, 0.3924, 0.1485], ["Si", 0.4971, 0.2516, 0.5126], ["O", 0.196, 0.913, 0.6511], ["Si", 0.9185, 0.6437, 0.3344], ["O", 0.1927, 0.2038, 0.1426], ["Sr", 0.9072, 0.5376, 0.0308], ["Si", 0.5279, 0.1103, 0.3118], ["Si", 0.7786, 0.0708, 0.283], ["Si", 0.7553, 0.9945, 0.8802], ["Sr", 0.1702, 0.7208, 0.2443], ["Sr", 0.0545, 0.7851, 0.5712], ["Si", 0.0363, 0.4283, 0.3991], ["O", 0.8409, 0.9872, 0.7731], ["O", 0.5071, 0.1397, 0.5836], ["O", 0.9487, 0.9545, 0.5931], ["O", 0.3583, 0.4764, 0.273], ["Sr", 0.6024, 0.4853, 0.9733], ["O", 0.4077, 0.9296, 0.6328], ["O", 0.5047, 0.1442, 0.1876], ["Si", 0.3705, 0.3742, 0.9172], ["O", 0.8127, 0.6114, 0.4101], ["O", 0.0006, 0.5352, 0.3208], ["O", 0.7911, 0.9533, 0.2248], ["O", 0.6708, 0.3112, 0.0634], ["O", 0.0181, 0.9439, 0.944], ["O", 0.9948, 0.1565, 0.9307], ["O", 0.5582, 0.5816, 0.3958], ["Sr", 0.9353, 0.181, 0.5398], ["O", 0.1246, 0.7671, 0.8962], ["O", 0.0547, 0.8054, 0.1099], ["O", 0.8292, 0.3336, 0.6504], ["O", 0.6734, 0.3695, 0.8024], ["Si", 0.392, 0.581, 0.1944], ["O", 0.3999, 0.6901, 0.2793], ["Sr", 0.3092, 0.1597, 0.6767], ["O", 0.977, 0.7158, 0.7285], ["Sr", 0.2771, 0.4463, 0.461], ["Sr", 0.9903, 0.926, 0.2848], ["Sr", 0.3308, 0.8914, 0.4452], ["O", 0.2893, 0.6053, 0.1124], ["Sr", 0.6848, 0.6014, 0.2292], ["O", 0.3037, 0.7347, 0.6782], ["Si", 0.467, 0.6762, 0.3982], ["O", 0.2205, 0.9137, 0.0156], ["O", 0.2362, 0.0547, 0.8422], ["Si", 0.3736, 0.6365, 0.6193], ["O", 0.5202, 0.7905, 0.4372], ["O", 0.3364, 0.8696, 0.8348], ["Sr", 0.5124, 0.3537, 0.2171], ["O", 0.7752, 0.1834, 0.2047], ["O", 0.8747, 0.6704, 0.2114], ["O", 0.7495, 0.8453, 0.6263], ["O", 0.4297, 0.4875, 0.8761], ["O", 0.7105, 0.8751, 0.9065], ["O", 0.9994, 0.7407, 0.3802], ["Si", 0.8235, 0.9558, 0.6388], ["O", 0.2393, 0.4002, 0.934], ["O", 0.4432, 0.0206, 0.3574], ["O", 0.7305, 0.6169, 0.0274], ["O", 0.5048, 0.2285, 0.3793], ["O", 0.3898, 0.0291, 0.9942], ["Sr", 0.6666, 0.1982, 0.6886], ["Sr", 0.5838, 0.9632, 0.5257], ["Sr", 0.4948, 0.4353, 0.6938], ["Sr", 0.6724, 0.6766, 0.5438], ["O", 0.3923, 0.2752, 0.8284], ["O", 0.7428, 0.5384, 0.6783], ["Si", 0.3126, 0.8691, 0.7006], ["Sr", 0.0061, 0.2256, 0.2337], ["O", 0.0993, 0.2108, 0.6736], ["Si", 0.7811, 0.4255, 0.7396], ["O", 0.9233, 0.7069, 0.9326], ["Si", 0.1013, 0.853, 0.998], ["O", 0.079, 0.5654, 0.8573], ["O", 0.502, 0.6339, 0.6469], ["O", 0.8744, 0.4376, 0.8361], ["Si", 0.7604, 0.3119, 0.1642], ["Sr", 0.0568, 0.0298, 0.7531], ["O", 0.5981, 0.3318, 0.5462], ["Si", 0.0232, 0.685, 0.848], ["O", 0.4202, 0.337, 0.0365], ["O", 0.3122, 0.524, 0.6491], ["Sr", 0.0569, 0.4134, 0.7115], ["O", 0.8791, 0.3455, 0.1113], ["O", 0.5092, 0.5538, 0.1406], ["O", 0.1947, 0.9034, 0.3101], ["O", 0.7595, 0.0604, 0.5872], ["Sr", 0.5278, 0.1643, 0.9908], ["O", 0.6768, 0.1005, 0.8636], ["O", 0.1341, 0.3722, 0.3272], ["O", 0.9368, 0.3395, 0.4092], ["Sr", 0.8176, 0.8131, 0.0732], ["Sr", 0.2709, 0.6101, 0.8958], ["Si", 0.9632, 0.052, 0.0064], ["O", 0.831, 0.0325, 0.9878], ["O", 0.3817, 0.3072, 0.5469], ["O", 0.7129, 0.3943, 0.2581], ["Sr", 0.1844, 0.2086, 0.9501], ["O", 0.3574, 0.655, 0.4816], ["O", 0.0814, 0.4701, 0.5172], ["Sr", 0.2969, 0.041, 0.184]]}, "structure_after_r2scan": {"lattice_angstrom": [[12.198, 0.063, 0.188], [0.063, 12.2, -0.053], [0.188, -0.053, 12.104]], "sites_fractional": [["Sr", 0.7579, 0.4182, 0.4615], ["O", 0.6532, 0.0784, 0.3457], ["O", 0.8835, 0.0965, 0.3598], ["Sr", 0.7781, 0.7132, 0.8046], ["Si", 0.3009, 0.9726, 0.9182], ["Sr", 0.8188, 0.2578, 0.9232], ["O", 0.9961, 0.0549, 0.1304], ["Sr", 0.2312, 0.3944, 0.153], ["Si", 0.496, 0.2517, 0.5138], ["O", 0.1994, 0.9137, 0.6487], ["Si", 0.9198, 0.6403, 0.331], ["O", 0.1893, 0.2063, 0.1397], ["Sr", 0.9084, 0.5376, 0.0276], ["Si", 0.5262, 0.1112, 0.3113], ["Si", 0.7784, 0.0735, 0.2825], ["Si", 0.7571, 0.9927, 0.8814], ["Sr", 0.1716, 0.7252, 0.2409], ["Sr", 0.0572, 0.7849, 0.566], ["Si", 0.0366, 0.428, 0.4004], ["O", 0.8443, 0.9841, 0.7725], ["O", 0.5049, 0.1393, 0.5834], ["O", 0.9515, 0.9544, 0.588], ["O", 0.3573, 0.4789, 0.2757], ["Sr", 0.6038, 0.4867, 0.9728], ["O", 0.4113, 0.9227, 0.6273], ["O", 0.5046, 0.1445, 0.1869], ["Si", 0.3727, 0.3742, 0.9218], ["O", 0.8126, 0.61, 0.4082], ["O", 0.0027, 0.5311, 0.3174], ["O", 0.7925, 0.9543, 0.2268], ["O", 0.672, 0.3116, 0.0638], ["O", 0.0191, 0.943, 0.9419], ["O", 0.9914, 0.1549, 0.9292], ["O", 0.5579, 0.5779, 0.3969], ["Sr", 0.9347, 0.1807, 0.5398], ["O", 0.1273, 0.7652, 0.8958], ["O", 0.054, 0.8082, 0.1109], ["O", 0.8269, 0.3291, 0.6505], ["O", 0.6684, 0.3687, 0.8017], ["Si", 0.3936, 0.5818, 0.1962], ["O", 0.4025, 0.6908, 0.2816], ["Sr", 0.3077, 0.1635, 0.6777], ["O", 0.9856, 0.7116, 0.7269], ["Sr", 0.2757, 0.4472, 0.464], ["Sr", 0.989, 0.9272, 0.2874], ["Sr", 0.3316, 0.8907, 0.4422], ["O", 0.2936, 0.607, 0.1139], ["Sr", 0.6863, 0.5994, 0.2292], ["O", 0.3017, 0.7343, 0.6842], ["Si", 0.4685, 0.6749, 0.3995], ["O", 0.2193, 0.9147, 0.0149], ["O", 0.2339, 0.0575, 0.8431], ["Si", 0.3718, 0.6367, 0.6217], ["O", 0.5233, 0.7883, 0.4358], ["O", 0.3388, 0.8745, 0.8324], ["Sr", 0.5142, 0.355, 0.2194], ["O", 0.7768, 0.1839, 0.2024], ["O", 0.8775, 0.6651, 0.2077], ["O", 0.7555, 0.842, 0.6261], ["O", 0.4317, 0.4864, 0.8789], ["O", 0.7114, 0.8743, 0.9079], ["O", 0.9983, 0.738, 0.3759], ["Si", 0.826, 0.9537, 0.6376], ["O", 0.2419, 0.4023, 0.9418], ["O", 0.4436, 0.0206, 0.3578], ["O", 0.7314, 0.6182, 0.0259], ["O", 0.5002, 0.2292, 0.3796], ["O", 0.3876, 0.0315, 0.9929], ["Sr", 0.6619, 0.1961, 0.6893], ["Sr", 0.585, 0.9622, 0.5226], ["Sr", 0.4935, 0.4359, 0.6935], ["Sr", 0.6715, 0.6775, 0.5442], ["O", 0.3935, 0.2746, 0.8314], ["O", 0.7402, 0.5352, 0.6749], ["Si", 0.3141, 0.8689, 0.6991], ["Sr", 0.0036, 0.2278, 0.2322], ["O", 0.0981, 0.2132, 0.6751], ["Si", 0.7763, 0.4236, 0.738], ["O", 0.9242, 0.7099, 0.9324], ["Si", 0.1018, 0.8537, 0.997], ["O", 0.0775, 0.5629, 0.862], ["O", 0.4996, 0.6327, 0.6468], ["O", 0.8677, 0.4395, 0.8334], ["Si", 0.7613, 0.3118, 0.1624], ["Sr", 0.0579, 0.03, 0.7509], ["O", 0.5978, 0.3288, 0.5454], ["Si", 0.0266, 0.6846, 0.8483], ["O", 0.4221, 0.3387, 0.0404], ["O", 0.3106, 0.5249, 0.6526], ["Sr", 0.0488, 0.4165, 0.7094], ["O", 0.8802, 0.3448, 0.107], ["O", 0.5124, 0.5522, 0.143], ["O", 0.1934, 0.9059, 0.3111], ["O", 0.7593, 0.0573, 0.5891], ["Sr", 0.526, 0.165, 0.9901], ["O", 0.6798, 0.0997, 0.8644], ["O", 0.1369, 0.3672, 0.3324], ["O", 0.9371, 0.3405, 0.4122], ["Sr", 0.8166, 0.8128, 0.0752], ["Sr", 0.2711, 0.6069, 0.8955], ["Si", 0.9615, 0.051, 0.0061], ["O", 0.8302, 0.03, 0.9893], ["O", 0.3814, 0.3101, 0.5516], ["O", 0.7137, 0.3938, 0.2592], ["Sr", 0.1777, 0.2143, 0.9476], ["O", 0.3575, 0.6565, 0.4844], ["O", 0.0777, 0.4753, 0.5174], ["Sr", 0.2945, 0.0443, 0.1834]]}, "run_times": ["r²SCAN and HSE06 on the channel's crystal in our DFT code (8 atoms): 26 s on 16 vCPUs (Intel Xeon).", "melt, quench and vibrations of the glass with PET-MAD, 6 runs (108 atoms): 1,565 to 3,192 s each on 4 vCPUs (AMD EPYC).", "r²SCAN relaxation of the glass in our DFT code, 6 runs (108 atoms): 127 to 496 s each on 16 vCPUs (AMD EPYC, Intel Xeon).", "levels of the glass in our DFT code, once with HSE06 and twice with dielectric-dependent PBE0, 6 runs (108 atoms): 203 to 370 s each on 16 vCPUs (AMD EPYC, Intel Xeon).", "melt and quench of the insulator on the channel with PET-MAD, 10 runs (224 atoms): 616 to 2,102 s each on 16 vCPUs (AMD EPYC, Intel Xeon).", "r²SCAN relaxation of the stack in our DFT code, 10 runs (224 atoms): 123 to 232 s each on 16 vCPUs (AMD EPYC, Intel Xeon)."]}